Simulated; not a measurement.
{"formula": "Pt2PdAl", "space_group": "Fmmm", "property": "relaxed structure and formation energy", "method": {"name": "r²SCAN", "program": "our DFT code", "known_error": "On alloys and other crystals with few anions or none in our tests, it missed measured formation enthalpies by 0.05 eV per atom and volumes by 1.5% on average. Its competing phases and elements may have used any of our builds. Put on one zero, their energies agreed within 0.13 meV per atom in nine of ten, but about one magnetic run in fifty ended in another state."}, "notes": ["A learned potential took the relaxation's first steps, and DFT finished it. No distortion of lower symmetry was looked for, except any that an order of spins or orbitals brings, so the crystal may be unstable against one.", "The values with spin–orbit coupling rest on a further run, with no atom moved. All the others leave it out. In our tests on six compounds, our DFT code and VASP differed by 0.01 eV per atom on average in the coupling's effect on the formation energy.", "The hull is built from a list of measured and predicted phases of these elements, in the same method. Most of those were relaxed by a learned potential and then loosely by DFT, which in a few left the potential's cell as it was.", "In our tests the cohesive energies of 22 transition metals missed by 0.4 eV per atom on average, and a compound carries its elements' errors in proportion.", "The states at the Fermi level are averaged over about 0.1 eV.", "A label such as Pt1 counts that element's sites, in the structure's order.", "The formation energy is relative to fcc Pt, fcc Pd (ferromagnetic in r²SCAN, unlike the real metal; the moments lower that metal by about 10 meV per Pd atom) and fcc Al.", "Our list of phases has no other structure of this formula, so none was compared."], "structure": {"cell": {"a": 7.648, "b": 7.71, "c": 7.958}, "sites": [["Pt", "8f", 0.25, 0.25, 0.25], ["Pt", "8h", 0, 0.2044, 0], ["Pd", "8g", 0.2987, 0, 0], ["Al", "8i", 0, 0, 0.2477]], "relaxed_in": "r²SCAN", "before_relaxation": {"source": "a calculated one from the Alexandria database", "space_group": "Fmmm", "cell": {"a": 7.734, "b": 7.739, "c": 8.032}, "sites": [["Pt", "8f", 0.25, 0.25, 0.25], ["Pt", "8h", 0, 0.2041, 0], ["Pd", "8g", 0.2975, 0, 0], ["Al", "8i", 0, 0, 0.2488]]}}, "values": {"formation_energy_eV_per_atom": -0.709, "energy_above_hull_meV_per_atom": 3, "cohesive_energy_eV_per_atom": 5.47, "band_gap_eV": 0.0, "states_at_fermi_level_per_eV_per_atom": 0.52, "unenhanced_sommerfeld_coefficient_mJ_per_K2_per_mol_of_atoms": 1.23, "density_g_per_cm3": 14.82, "volume_Å3_per_atom": 14.66, "magnetic_order": "none", "formation_energy_with_spin_orbit_eV_per_atom": -0.686, "band_gap_with_spin_orbit_eV": 0.0, "states_at_fermi_level_with_spin_orbit_per_eV_per_atom": 0.55, "dimensions_of_bonding": 3, "is_polar": false, "nearest_neighbours_Å": {"Pt–Al": 2.52, "Pd–Al": 2.53}, "neighbours": {"Pt1": "4 Al at 2.71 Å, 4 Pt at 2.78 Å and 4 Pd at 2.79 Å [distorted cuboctahedron]", "Pt2": "4 Al (2 at 2.52 and 2 at 3.04 Å), 4 Pd (2 at 2.75 and 2 at 2.78 Å) and 4 Pt at 2.78 Å", "Pd": "4 Al (2 at 2.53 and 2 at 3.02 Å), 8 Pt (2 at 2.75, 2 at 2.78 and 4 at 2.79 Å) and 1 Pd at 3.08 Å", "Al": "8 Pt (2 at 2.52, 4 at 2.71 and 2 at 3.04 Å) and 4 Pd (2 at 2.53 and 2 at 3.02 Å) [distorted cuboctahedron]"}, "shortest_distances_of_other_pairs_Å": {"Al–Al": 3.82}, "lowest_mixture_of_other_formulas": [{"formula": "Pt3Al", "space_group": "P4/mbm", "share_of_atoms": 0.571, "formation_energy_eV_per_atom": -0.736, "structure_is_from": "the Materials Project"}, {"formula": "Pd5Al", "space_group": "Pnma", "share_of_atoms": 0.214, "formation_energy_eV_per_atom": -0.463, "structure_is_from": "the Materials Project"}, {"formula": "PdPtAl", "space_group": "Pnma", "share_of_atoms": 0.214, "formation_energy_eV_per_atom": -0.899, "structure_is_from": "our own calculations"}], "energy_above_that_mixture_meV_per_atom": 3}, "notes_on_the_results": {"notes": ["The relaxed crystal is itself among the listed phases, one from Alexandria.", "No lower state came from starting with parallel or opposed spins."]}, "run_times": {"relaxation_and_ground_state": ["The learned potential PET-MAD, first guess at the structure, which DFT may not use (8 atoms): 17 s on 4 vCPUs (Intel Xeon).", "Our DFT code, r²SCAN single point, 10 runs (8 atoms): from 7 s (300 k-points, light settings) to 21 s (7×7×7 k-mesh, spin-polarised, light settings) on 4 vCPUs (AMD EPYC), summing to 2.1 min.", "Our DFT code, r²SCAN single point, 4 runs (16 atoms, 150 k-points, spin-polarised, light settings): 9 to 11 s each on 16 vCPUs (AMD EPYC), summing to 40 s.", "Our DFT code, r²SCAN relaxation (8 atoms, 7×7×7 k-mesh, 7 steps): 10 s on 16 vCPUs (AMD EPYC).", "Our DFT code, r²SCAN single point with band energies (8 atoms, 7×7×7 k-mesh, bands at 280 k-points): 10 s on 16 vCPUs (AMD EPYC).", "Our DFT code, r²SCAN single point with density of states (8 atoms, 6×6×6 k-mesh, 12×12×12 k-mesh for the density of states): 9 s on 16 vCPUs (AMD EPYC).", "Our DFT code, r²SCAN+SOC single point with density of states (8 atoms, 6×6×6 k-mesh, 12×12×12 k-mesh for the density of states): 26 s on 16 vCPUs (AMD EPYC).", "Together these used 35 vCPU-minutes."]}}